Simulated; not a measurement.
{"formula": "EuVO4", "space_group": "I4_1/amd", "property": "relaxed structure and formation energy", "method": {"name": "r²SCAN", "program": "dft", "known_error": "On oxides and halides in our tests, it missed measured formation enthalpies by 0.07 eV per atom and volumes by 1% on average. Its competing phases and elements may have used any of our builds. Put on one zero, their energies agreed within 0.13 meV per atom in nine of ten, but about one magnetic run in fifty ended in another state."}, "notes": ["A learned potential took the relaxation's first steps, and DFT finished it. No distortion of lower symmetry was looked for, except any that an order of spins or orbitals brings, so the crystal may be unstable against one.", "The hull is built from a list of measured and predicted phases of these elements, in the same method. Most of those were relaxed by a learned potential and then loosely by DFT, which in a few left the potential's cell as it was.", "In our tests the cohesive energies of 22 transition metals missed by 0.4 eV per atom on average, and a compound carries its elements' errors in proportion.", "The formation energy is relative to distorted bcc Eu (antiferromagnetic in r²SCAN), bcc V and O₂ molecules.", "r²SCAN puts Eu's filled 4f levels too high, which narrows the gap of a compound of divalent Eu or closes it, and its volume can be 5% too small. It also binds trivalent Eu too weakly, by about 0.6 eV for each Eu atom beyond its usual error, in our test against measurement.", "Beside the open 4f shell of trivalent Ce, Eu or Yb, the gap in r²SCAN usually opens at the 4f levels, and was 4 to 8 times too narrow in our tests on five oxides.", "r²SCAN can choose the wrong magnetic order, or give one to a crystal that really has none."], "caution": "Some of these results are doubtful; see the notes after them.", "structure": {"origin_choice": 2, "cell": {"a": 7.247, "c": 6.36}, "sites": [["Eu", "4a", 0, 0.75, 0.125], ["V", "4b", 0, 0.25, 0.375], ["O", "16h", 0, 0.0685, 0.2036]], "relaxed_in": "r²SCAN", "before_relaxation": {"source": "a calculated one from the Materials Project", "space_group": "I4_1/amd", "origin_choice": 2, "cell": {"a": 7.295, "c": 6.402}, "sites": [["Eu", "4a", 0, 0.75, 0.125], ["V", "4b", 0, 0.25, 0.375], ["O", "16h", 0, 0.0685, 0.2043]]}}, "values": {"formation_energy_eV_per_atom": -2.981, "energy_above_hull_meV_per_atom": 0, "cohesive_energy_eV_per_atom": 6.02, "band_gap_eV": 0.5, "gap_is_direct": false, "least_direct_gap_eV": 0.53, "density_g_per_cm3": 5.31, "volume_Å3_per_atom": 13.92, "magnetic_order": "ferromagnetic", "kind_of_order_is_decided_in_this_method": false, "net_moment_μB_per_formula_unit": 6.0, "dimensions_of_bonding": 3, "is_polar": false, "nearest_neighbours_Å": {"V–O": 1.71, "Eu–O": 2.36}, "neighbours": {"Eu": "8 O (4 at 2.36 and 4 at 2.47 Å) [distorted EuO₈ triangular dodecahedron]", "V": "4 O at 1.71 Å [VO₄ tetrahedron, angles 101 to 114°]", "O": "1 V at 1.71 Å and 2 Eu at 2.36 and 2.47 Å"}, "shortest_distances_of_other_pairs_Å": {"Eu–V": 3.18, "Eu–Eu": 3.96, "V–V": 3.96}, "lowest_mixture_of_other_formulas": [{"formula": "EuV2O6", "space_group": "Pnma", "share_of_atoms": 0.5, "formation_energy_eV_per_atom": -2.851, "structure_is_by_analogy": true}, {"formula": "Eu2VO5", "space_group": "C2/c", "share_of_atoms": 0.444, "formation_energy_eV_per_atom": -3.15, "structure_is_by_analogy": true}, {"formula": "O2", "space_group": "C2/m", "share_of_atoms": 0.056, "formation_energy_eV_per_atom": -0.028, "structure_is_from": "the Materials Project"}], "energy_above_that_mixture_meV_per_atom": -154}, "measured": ["The measured bulk modulus is 119 GPa, by x-ray diffraction under pressure (Paszkowicz et al., Journal of Alloys and Compounds, 2015).", "The measured slope of the bulk modulus with pressure is 5.6, at room temperature, by x-ray diffraction under pressure, on a powder (Errandonea et al., arXiv:0905.1206, 2009).", "The measured pressure of the first change of structure is 6.8 GPa, the onset of a change to the scheelite structure, at room temperature, by synchrotron x-ray diffraction, on a powder (Garg and Errandonea, arXiv:1502.02434, 2015).", "The measured linear thermal expansion is 10.3 × 10⁻⁶/K, along c, from 303 to 1,173 K (quoted by Koryttseva et al., arXiv:2312.08738, 2023). Expansion usually quickens as a crystal warms, so a value that takes in higher temperatures tends to lie above the one at 300 K.", "The measured linear thermal expansion is 4.15 × 10⁻⁶/K, in the basal plane, from 303 to 1,173 K (quoted by Koryttseva et al., arXiv:2312.08738, 2023). Expansion usually quickens as a crystal warms, so a value that takes in higher temperatures tends to lie above the one at 300 K.", "The measured highest Raman-active phonon that isn't an LO mode is 878 cm⁻¹, at 77 K, by Raman scattering, on a single crystal (Sun, thesis, 1993)."], "notes_on_the_results": {"notes": ["The lowest orders that were compared lie within 1 meV per magnetic atom of each other, so in this method the crystal would order only below about 10 K, if at all, unless other pairs of spins couple more strongly.", "Through its 8 O, Eu shares edges with 4 Eu and 2 V, and corners with 4 V. Through its 4 O, V shares edges with 2 Eu, and corners with 4 Eu.", "Another structure of this formula, one from the Materials Project in space group I4_1/a, lies 12 meV per atom above the crystal.", "The relaxed crystal is itself among the listed phases, one from the Materials Project, and the Materials Project or the COD lists a sample in its space group.", "Its Eu has a moment of about 6 μB, which marks it as trivalent, or nearly so. The real trivalent ion has no moment in its ground state, since its orbital moment, which is left out here, cancels its spin. r²SCAN also puts its one empty majority-spin 4f level at or just above the Fermi level, which closes any real gap or makes it far too narrow.", "The magnetic order is undecided, since the lowest states are too close to rank with confidence.", "The gap depends on the order: in r²SCAN and on the same k-points, another state, with opposed spins and no net moment, has a gap that is 0.17 eV wider.", "A distortion to a lower symmetry strains the crystal by up to 0.5% and shifts atoms by up to 0.02 Å, which is averaged out in the structure that is given.", "The band gap is indirect, from a point near k = (0, 0, 0.72) to a point near k = (0, 0, 0.44). At their nearest, the two edges' k-points lie 0.27 Å⁻¹ apart. Both edges of the gap belong to the majority spin. The least direct gap within one spin lies at a point near k = (0, 0, 0.52). Here k is in the reciprocal axes of the conventional cell."]}, "run_times": {"relaxation_and_ground_state": ["r²SCAN single point, 10 runs (12 atoms, spin-polarised): from 12 s (5×5×5 k-mesh, light settings) to 63 s (192 k-points, light settings) on 4 vCPUs (AMD EPYC), summing to 5.4 min.", "r²SCAN single point, 5 runs (spin-polarised): from 20 s (12 atoms, 8×8×8 k-mesh) to 1.9 min (24 atoms, 108 k-points, light settings) on 16 vCPUs (AMD EPYC), summing to 5.7 min.", "r²SCAN relaxation, 2 runs (12 atoms, spin-polarised): 37 s (6×6×6 k-mesh, 7 steps) and 56 s (5×5×5 k-mesh, 8 steps) on 16 vCPUs (AMD EPYC).", "r²SCAN single point, 6 runs (24 atoms, spin-polarised): from 8 s (64 k-points, light settings) to 20 s (108 k-points) on 16 vCPUs (AMD EPYC), summing to 79 s.", "r²SCAN single point, 9 runs (12 atoms, spin-polarised): from 9 s (5×5×5 k-mesh, light settings) to 37 s (6×6×6 k-mesh) on 4 vCPUs (AMD EPYC), summing to 2.5 min.", "r²SCAN relaxation (24 atoms, 63 k-points, spin-polarised, 5 steps): 21 s on 16 vCPUs (AMD EPYC).", "r²SCAN single point with band energies, 3 runs (12 atoms, 6×6×6 k-mesh, spin-polarised): from 10 s (bands at 13 k-points) to 17 s (bands at 151 k-points) on 16 vCPUs (AMD EPYC), summing to 37 s.", "Together these used 3.1 vCPU-hours."]}}